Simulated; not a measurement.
{"formula": "CdZnSe2", "space_group": "Pmn2_1", "property": "point defect", "of": {"defect": "Cd vacancy"}, "method": {"name": "HSE06 supercell at one k-point, with the atoms held where r²SCAN+rVV10 left them after a search in PBEsol, and corrected for its size", "program": "VASP 6.6.1, with our DFT code for the band gap and the permittivities, and pydefect 0.10.1 for the correction", "known_error": "This sort of defect wasn't checked systematically, but donors' levels deeper than 0.1 eV were 0.3 eV from measured ones on average, and anion vacancies' 0.5 eV; it binds localised holes less deeply than our study in r²SCAN, by up to 2 eV in the widest gaps."}, "notes": ["Charges from +4 to −2 were calculated, in a supercell of 48 atoms whose images lie 9.9 Å apart. There, at one mean-value k-point, away from Γ, VASP relaxed 44 defect structures with PBEsol, and then, with r²SCAN+rVV10, the best at each charge that the defect held. A relaxation stops, often at its first step in the second functional, once it is predicted to gain under 4 meV more in the first or 8 meV in the second, and that gain is counted. One that runs out of steps may have up to 50 meV left. The size correction (after Kumagai and Oba) uses a static permittivity of 9.4 to 9.8 by axis.", "At a charge of 0 or above, the vacancy's holes can bond the anions around it in many ways. So further starting structures brought those anions together, or moved one towards the empty site. The most promising new structures, if any, were also relaxed in r²SCAN+rVV10, and count where it finds them clearly lower. A still lower one isn't ruled out.", "The remaining notes are on the crystal's structure and ground state.", "The gap in r²SCAN+rVV10 is typically 20 to 30% too narrow, by our tests."], "caution": "Some of these results are doubtful; see the notes after them.", "values": {"host_band_gap_eV": 1.85, "stable_charges": [2, 0, -1, -2], "further_charges_may_be_stable": true, "transition_levels": [{"charges": "+2/0", "above_valence_band_eV": 0.39, "below_conduction_band_eV": 1.46}, {"charges": "0/-1", "above_valence_band_eV": 0.64, "below_conduction_band_eV": 1.21}, {"charges": "-1/-2", "above_valence_band_eV": 0.67, "below_conduction_band_eV": 1.18}]}, "structure": {"cell": {"a": 4.119, "b": 7.26, "c": 6.751}, "sites": [["Cd", "2a", 0, 0.0935, 0], ["Zn", "2a", 0, 0.4228, 0.4973], ["Se", "2a", 0, 0.1042, 0.6106], ["Se", "2a", 0, 0.4351, 0.1325]], "relaxed_in": "r²SCAN+rVV10", "starting_structure": "a calculated one from the Alexandria database"}, "ground_state": {"method": "r²SCAN+rVV10", "program": "our DFT code", "energy_above_hull_meV_per_atom": 17, "magnetic_order": "none"}, "notes_on_the_results": {"notes": ["VASP then ran HSE06 on five of the defect's structures and on the perfect cell, with the atoms held. Those are the states that were stable in r²SCAN or might become so, and the hybrid hasn't tested any other charge. The valence-band top is the perfect cell's highest level, moved by r²SCAN's step from its k-point to the true top, and the gap of 1.8 eV is HSE06's by our DFT code.", "As the Fermi level rises through the gap, the defect's charge goes from +2 to 0, then −1, then −2. (+2/0) lies 0.39 eV above the valence-band top and 1.46 eV below the conduction-band bottom. It takes more than one electron at once, and there the charge +1 lies at most 0.39 eV higher (which is what a free hole adds to the charge of 0), so the size of any negative U isn't known. (0/−1) lies 0.64 eV above the valence-band top and 1.21 eV below the conduction-band bottom. (−1/−2) lies 0.67 eV above the valence-band top and 1.18 eV below the conduction-band bottom.", "Counting from the valence-band top, the study from r²SCAN+rVV10's energies, in the same gap, has (+2/−1) unsettled at 0.21 eV; (−1/−2) at 0.85 eV. That study's energy at a charge of −1 isn't plain r²SCAN's, whose self-interaction tends to spread a carrier. The trapped hole's energy is taken from its orbital, as calculated in the same structure without that carrier.", "At a charge of −2, its 4 nearest Se (at first 2.63 Å away) move about 0.25 Å inwards. At a charge of −1, with one unpaired electron and 53% of the atoms' spin on one Se, its 4 nearest Se (at first 2.63 Å away) move by 0.1 to 0.4 Å inwards. At a charge of 0, its 4 nearest Se (at first 2.63 Å away) move by 0.2 to 0.6 Å inwards, and two Se have formed a bond of 2.43 Å. At a charge of +2, one Se atom nearby moves 3.2 Å, into the empty site, and then has 3 Se at 2.48 to 2.67 Å.", "At a charge of −1 a carrier has a wide orbital, which in so small a cell gains up to 0.11 eV too much by exchange with itself, so it may be bound that much less. With self-interaction taken out, the study in r²SCAN traps a hole 0.85 eV from the valence-band top, at a charge of −1. Methods can differ by half an eV or more on such a carrier, even on one structure.", "At a charge of +2 it has in effect become Se on Cd's site beside a vacancy of Se. No barrier to that change was calculated, so a plain vacancy may persist, with other levels. Only the nearest neighbours are listed, so longer bonds may be left out.", "The charge −1 is stable by only 0.02 eV, which is within this method's error, so it may not be stable at all.", "The remaining notes are on the crystal's structure and ground state.", "Another structure of this formula, one built by analogy in space group I-42d, lies 13 meV per atom below the crystal."]}, "run_times": {"this_property": ["Our DFT code, r²SCAN single point, 2 runs (8 atoms): 6 s (54 k-points) and 13 s (180 k-points) on 4 vCPUs (AMD EPYC).", "Our DFT code, r²SCAN single point with band energies, 3 runs (8 atoms): from 7 s (54 k-points, bands at 4 k-points) to 16 s (108 k-points, bands at 4 k-points) on 4 vCPUs (AMD EPYC), summing to 36 s.", "Our DFT code, HSE06 single point (8 atoms, 108 k-points): 83 s on 16 vCPUs (AMD EPYC).", "Our DFT code, r²SCAN DFPT Γ-point phonons, permittivity and Born charges with their ground state (8 atoms, 128 k-points, further k-points of its own for the field's response): 2.5 min on 16 vCPUs (AMD EPYC).", "pydefect, finite-size charge corrections, 53 runs: 2 to 4 s each on 4 vCPUs, summing to 2.0 min.", "Its runs, timed or not, include those on the perfect crystal, and the semilocal search for the defect's structures."]}}